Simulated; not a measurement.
{"formula": "La2CuSbS5", "space_group": "Ima2", "property": "electronic permittivity and Born charges", "method": {"name": "HSE06 perturbation theory, with the ions held, on the structure from r²SCAN", "program": "dft", "known_error": "In our tests of HSE06 on 19 crystals without moments, the electronic permittivity was typically 2% from the measured one, and at worst 35% too low."}, "notes": ["Those differ slightly, which adds to the error of any difference between the runs, and can by itself fail a check.", "The structure's stability wasn't tested in HSE06.", "The values leave out spin–orbit coupling.", "The remaining notes are on the crystal's structure and ground state.", "r²SCAN puts Cu's and Ag's filled d levels too high, so such a compound's gap is typically 0.6 to 1.1 eV too narrow, and can close."], "caution": "Some of these results are doubtful; see the notes after them.", "values": {"electronic_permittivity": null, "refractive_index": null, "principal_refractive_indices": null, "birefringence": null, "reflectance_below_the_gap": null, "electronic_polarisability_Å3_per_formula_unit": null, "electronic_permittivity_tensor": null, "born_charges_e": null}, "structure": {"cell": {"a": 13.302, "b": 7.603, "c": 7.71}, "sites": [["La", "4a", 0, 0, 0], ["La", "4b", 0.25, 0.1372, 0.387], ["Cu", "4a", 0, 0, 0.5357], ["Sb", "4b", 0.25, 0.6766, 0.2217], ["S", "4b", 0.25, 0.5111, 0.4994], ["S", "8c", 0.1019, 0.6574, 0.8327], ["S", "8c", 0.1044, 0.1815, 0.6717]], "relaxed_in": "r²SCAN", "starting_structure": "a calculated one from the Materials Project"}, "ground_state": {"method": "r²SCAN", "program": "dft", "energy_above_hull_meV_per_atom": 2, "magnetic_order": "none"}, "notes_on_the_results": {"notes": ["The field's first k-mesh was too coarse, so HSE06's response is from a finer one.", "The numbers that follow are only as calculated, and are too unsure to count as results. The response to a field didn't converge with the k-points of our usual mesh, nor with those of a finer one.", "Electronic permittivity ε∞, with the ions held: 9.04 along a, 8.61 along b and 8.42 along c, with a mean of 8.69. Well below the gap and above the vibrations, the mean gives a refractive index of 2.947, and the birefringence is 0.105.", "Born charges in e, as means over directions, with their range over an element's sites: La +4.37 to +4.67, Cu +0.82, Sb +3.86, S −3.11 to −2.43."]}, "run_times": {"this_property": ["HSE06 single point (18 atoms, 16 k-points): 30 s on 16 vCPUs (AMD EPYC).", "HSE06 DFPT permittivity and Born charges with their ground state, 2 runs (18 atoms): 16 min (16 k-points) and 38 min (48 k-points) on 32 vCPUs (AMD EPYC).", "r²SCAN DFPT permittivity and Born charges with their ground state, 2 runs (18 atoms): 1.7 min (16 k-points) and 4.5 min (48 k-points) on 16 vCPUs (AMD EPYC).", "r²SCAN DFPT permittivity and Born charges with their ground state (18 atoms, 36 k-points, further k-points of its own for the field's response): 29 s on 16 vCPUs (AMD EPYC).", "Together these used 31 vCPU-hours."]}}